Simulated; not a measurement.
{"formula": "Co3Sb(PO4)4", "space_group": "Pm", "property": "orbital make-up of the electronic states", "method": {"name": "r²SCAN+U (U = 2.3 eV on Co), with Löwdin's projections of the states", "program": "our DFT code", "known_error": "In our tests on eleven compounds of Cr to Ni, VASP's U, which acts on other orbitals than our DFT code's, gave the d states 1 to 9 points more of the valence edge, in one made the lowest empty state another band's, and moved the d states' centre up by up to 0.4 eV and the anion's p down by up to 0.6 in the five where those were compared, while another choice of orbitals often changes a share by 10 to 60% of itself."}, "notes": ["Our DFT code projects the states on free atoms' orbitals, made orthogonal by Löwdin's method, and our own script averages over energy, so counts and shares are approximate.", "A shell's centre is the mean energy of the middle 80% of its filled states, over all its element's atoms, and its marks are the means around their 10% and 90% points. Its count includes its share of the bonds, so a formally empty shell has one too.", "Energies are from the valence-band top, and states are counted down to −12 eV, or −17 for Sb 5s. A shell may have gaps between its marks, so its centre is a mean and needn't be a level. Weight in a distant band can pull a mark far out, and the centre too.", "The U lowers the filled states of the shell that it acts on and raises the empty ones, so these figures depend on its size.", "The shares of the highest filled and the lowest empty state are means over any states that are degenerate with them. Those within 0.3 eV can differ, since a flatter band nearby can outweigh that state.", "The rest of the states lies in shells that aren't named, such as most elements' outer s, or in no orbital, as between the atoms. Most metals' empty p shells aren't projected on, so their neighbours' counts and shares take in part of that weight.", "These states are calculated without spin–orbit coupling, which would split Sb 5p.", "The remaining notes are on the crystal's structure and ground state.", "In our tests on oxides, the gap in r²SCAN with a U missed measured ones by 0.5 eV on average, and was about as often too wide as too narrow.", "r²SCAN+U can choose the wrong magnetic order, or give one to a crystal that really has none."], "caution": "Some of these results are doubtful; see the notes after them.", "values": {"filled_shells": {"Co 3d": {"electrons_per_atom": 7.0, "centre_eV": -3.55, "lower_mark_eV": -7.1, "upper_mark_eV": -0.6}, "Sb 5s": {"electrons_per_atom": 0.8, "centre_eV": -11.36, "lower_mark_eV": -12.5, "upper_mark_eV": -6.6}, "Sb 5p": {"electrons_per_atom": 1.1, "centre_eV": -7.91, "lower_mark_eV": -10.1, "upper_mark_eV": -4.6}, "P 3p": {"electrons_per_atom": 1.1, "centre_eV": -6.22, "lower_mark_eV": -8.4, "upper_mark_eV": -3.1}, "O 2p": {"electrons_per_atom": 5.0, "centre_eV": -4.17, "lower_mark_eV": -7.9, "upper_mark_eV": -1.5}}, "shares_within_0.3_eV_of_the_valence_band_top_percent": {"Co 3d": 72, "O 2p": 26, "P 3p": 1, "the rest": 1}, "shares_within_0.3_eV_of_the_conduction_band_bottom_percent": {"Co 3d": 79, "O 2p": 19, "P 3p": 1, "the rest": 1}, "shares_of_the_highest_filled_state_percent": {"Co 3d": 69, "O 2p": 30, "the rest": 1}, "shares_of_the_lowest_empty_state_percent": {"Co 3d": 79, "O 2p": 18, "P 3p": 1, "the rest": 1}}, "structure": {"cell": {"a": 4.833, "b": 5.827, "c": 9.785, "beta": 89.81}, "sites": [["Co", "1a", 0, 0, 0], ["Co", "1a", 0.363, 0, 0.4857], ["Co", "1b", 0.5182, 0.5, 0.03], ["Sb", "1b", 0.8784, 0.5, 0.5523], ["P", "1a", 0.5626, 0, 0.171], ["P", "1a", 0.8409, 0, 0.6874], ["P", "1b", 0.0597, 0.5, 0.8595], ["P", "1b", 0.3063, 0.5, 0.3576], ["O", "1a", 0.1424, 0, 0.655], ["O", "1a", 0.2509, 0, 0.1418], ["O", "1a", 0.5991, 0, 0.325], ["O", "1a", 0.7644, 0, 0.835], ["O", "1b", 0.1434, 0.5, 0.699], ["O", "1b", 0.2812, 0.5, 0.2085], ["O", "1b", 0.6141, 0.5, 0.4016], ["O", "1b", 0.7493, 0.5, 0.8599], ["O", "2c", 0.1449, 0.3005, 0.4353], ["O", "2c", 0.1982, 0.2901, 0.9246], ["O", "2c", 0.7111, 0.2053, 0.1008], ["O", "2c", 0.6901, 0.2091, 0.6089]], "relaxed_in": "r²SCAN+U (U = 2.3 eV on Co)", "starting_structure": "a calculated one from the Materials Project"}, "ground_state": {"method": "r²SCAN+U", "program": "our DFT code", "energy_above_hull_meV_per_atom": 78, "magnetic_order": "antiferromagnetic", "kind_of_order_is_decided_in_this_method": false}, "notes_on_the_results": {"notes": ["What a shell has below the lowest energy that is counted, as in the 2s bands of N, O and F, is left out, so its count can be short. That limit may run through a band here, so the marks and centres of Sb 5p may depend on it.", "The remaining notes are on the crystal's structure and ground state.", "The electrons with a U may settle in several states, and this is the lowest that a search found in this cell."]}, "run_times": {"this_property": ["Our DFT code, r²SCAN+U single point with density of states (48 atoms, 48 k-points, 384-point k-mesh for the density of states, spin-polarised): 13 min on 16 vCPUs (AMD EPYC)."]}}